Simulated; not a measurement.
{"formula": "RhRuNbO6", "space_group": "P-31c", "property": "relaxed structure and formation energy", "method": {"name": "r²SCAN", "program": "dft", "known_error": "On oxides and halides in our tests, it missed measured formation enthalpies by 0.07 eV per atom and volumes by 1% on average. Its competing phases and elements may have used any of our builds. Put on one zero, their energies agreed within 0.13 meV per atom in nine of ten, but about one magnetic run in fifty ended in another state."}, "notes": ["A learned potential took the relaxation's first steps, and DFT finished it. No distortion of lower symmetry was looked for, except any that an order of spins or orbitals brings, so the crystal may be unstable against one.", "The hull is built from a list of measured and predicted phases of these elements, in the same method. Most of those were relaxed by a learned potential and then loosely by DFT, which in a few left the potential's cell as it was.", "In our tests the cohesive energies of 22 transition metals missed by 0.4 eV per atom on average, and a compound carries its elements' errors in proportion.", "The states at the Fermi level are averaged over about 0.1 eV.", "The formation energy is relative to fcc Rh, hcp Ru, bcc Nb and O₂ molecules.", "Our list of phases has no other structure of this formula, so none was compared.", "Without a U, r²SCAN can turn an insulating oxide or halide with moments into a metal.", "The calculation leaves out spin–orbit coupling, which is strong on Ru, and can change or remove the moments, and with them the order and any gap.", "r²SCAN can give a metal moments that are too large, or that the real one lacks, and can choose the wrong order."], "caution": "Some of these results are doubtful; see the notes after them.", "structure": {"cell": {"a": 4.965, "c": 9.029}, "sites": [["Rh", "2c", "1/3", "2/3", 0.25], ["Ru", "2b", 0, 0, 0], ["Nb", "2d", "2/3", "1/3", 0.25], ["O", "12i", 0.0095, 0.3307, 0.625]], "relaxed_in": "r²SCAN", "before_relaxation": {"source": "a calculated one from the Alexandria database", "space_group": "P-31c", "cell": {"a": 5.022, "c": 9.178}, "sites": [["Rh", "2c", "1/3", "2/3", 0.25], ["Ru", "2b", 0, 0, 0], ["Nb", "2d", "2/3", "1/3", 0.25], ["O", "12i", 0.0095, 0.3294, 0.6243]]}}, "values": {"formation_energy_eV_per_atom": -1.72, "energy_above_hull_meV_per_atom": 66, "cohesive_energy_eV_per_atom": 5.63, "band_gap_eV": 0.0, "states_at_fermi_level_per_eV_per_atom": 0.3, "unenhanced_sommerfeld_coefficient_mJ_per_K2_per_mol_of_atoms": 0.7, "density_g_per_cm3": 6.77, "volume_Å3_per_atom": 10.71, "magnetic_order": "ferromagnetic", "kind_of_order_is_decided_in_this_method": true, "net_moment_μB_per_formula_unit": 2.0, "dimensions_of_bonding": 3, "is_polar": false, "nearest_neighbours_Å": {"Ru–O": 1.97, "Nb–O": 1.99, "Rh–O": 2.05}, "neighbours": {"Rh": "6 O at 2.05 Å [RhO₆ octahedron]", "Ru": "6 O at 1.97 Å [RuO₆ octahedron]", "Nb": "6 O at 1.99 Å [NbO₆ octahedron]", "O": "1 Ru at 1.97 Å, 1 Nb at 1.99 Å and 1 Rh at 2.05 Å"}, "shortest_distances_of_other_pairs_Å": {"Rh–Nb": 2.87, "Rh–Ru": 3.65, "Ru–Nb": 3.65}, "lowest_mixture_of_other_formulas": [{"formula": "RhNbO4", "space_group": "P-42_1m", "share_of_atoms": 0.667, "formation_energy_eV_per_atom": -2.082, "structure_is_from": "our own calculations"}, {"formula": "RuO2", "space_group": "P4_2/mnm", "share_of_atoms": 0.333, "formation_energy_eV_per_atom": -1.193, "structure_is_from": "the Materials Project"}], "energy_above_that_mixture_meV_per_atom": 66}, "notes_on_the_results": {"notes": ["Through its 6 O, Rh shares edges with 3 Nb, and corners with 6 Ru. Through its 6 O, Ru shares corners with 6 Rh and 6 Nb. Through its 6 O, Nb shares edges with 3 Rh, and corners with 6 Ru.", "The Ru ions lie on a symmetry axis and, by a rough count from the net moment, may have their d level partly filled. Uniform strains that split it led to no clearly lower state, but no run started from a Jahn–Teller distortion that alternates from ion to ion. So r²SCAN could have missed a gap that needs such a distortion, or an order of the orbitals or charges.", "It has no gap, as the valence and conduction bands overlap, by at least 0.42 eV."]}, "run_times": {"relaxation_and_ground_state": ["The learned potential PET-MAD, first guess at the structure, which DFT may not use (18 atoms): 10 s on 4 vCPUs (AMD EPYC).", "r²SCAN single point, 8 runs (18 atoms): from 8 s (144 k-points, light settings) to 20 s (144 k-points, spin-polarised, light settings) on 4 vCPUs, summing to 1.8 min.", "r²SCAN single point, 17 runs (spin-polarised): from 7 s (18 atoms, 192 k-points, light settings) to 5.4 min (72 atoms, 192 k-points) on 16 vCPUs, summing to 19 min.", "r²SCAN relaxation, 4 runs (spin-polarised): from 14 s (18 atoms, 256 k-points, 4 steps) to 2.3 min (36 atoms, 120 k-points, 7 steps) on 16 vCPUs (AMD EPYC), summing to 5.2 min.", "r²SCAN single point with band energies, 5 runs (18 atoms, 768 k-points, spin-polarised): from 15 s (bands at 19 k-points) to 2.2 min (bands at 474 k-points) on 16 vCPUs, summing to 3.8 min.", "Together these used 7.6 vCPU-hours."]}}